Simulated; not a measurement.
{"formula": "WMoS4", "space_group": "Amm2", "property": "Seebeck coefficient against doping and temperature", "of": {"carriers": "electrons"}, "method": {"name": "Boltzmann equation at a constant relaxation time, on r²SCAN's bands with spin–orbit coupling and without rVV10", "program": "The DFT code and BoltzTraP2 26.3.1"}, "notes": ["BoltzTraP2 interpolated the bands from 385 k-points that symmetry leaves distinct, and misses further points near the edges by about 1 meV.", "Each mass is that of one parabolic band with as many electrons and the same conductivity or Seebeck coefficient. Those are of the electrons alone, and count the undoped crystal's own among them.", "The values without an axis are for grains of all orientations side by side.", "While one sign of carrier conducts, the coefficient depends on how the relaxation time changes with energy, and not on its length. The second set of values has scattering in proportion to the density of states, which in doped crystals missed measurements by more, nearly always falling short, and sometimes had the wrong sign.", "Doping only moves the Fermi level in the static crystal's bands, which is crude at 10²¹ per cm³. Phonon drag and polarons are left out, and whether the crystal can be so doped or so heated isn't calculated.", "The remaining notes are on the crystal's structure and ground state.", "The gap in r²SCAN+rVV10 is typically 20 to 30% too narrow, by our tests."], "caution": "Some of these results are doubtful; see the notes after them.", "values": {"net_doping_per_cm3": [1e+18, 1e+19, 1e+20, 1e+21], "seebeck_coefficient_microvolt_per_K": {"300 K": [-571, -376, -202, -78], "600 K": [-695, -497, -304, -134], "900 K": [-692, -554, -358, -172]}, "seebeck_coefficient_with_scattering_by_density_of_states_microvolt_per_K": {"300 K": [-460, -268, -109, -40], "600 K": [-592, -395, -209, -73], "900 K": [-417, -464, -273, -106]}, "seebeck_coefficient_by_axis_microvolt_per_K": {"a": {"300 K": [-580, -385, -212, -78], "600 K": [-701, -503, -309, -134], "900 K": [-696, -556, -360, -173]}, "b": {"300 K": [-546, -350, -176, -76], "600 K": [-675, -477, -287, -131], "900 K": [-647, -543, -348, -169]}, "c": {"300 K": [-578, -383, -209, -78], "600 K": [-700, -502, -308, -135], "900 K": [-710, -556, -360, -173]}}, "conductivity_over_relaxation_time_1e18_per_ohm_m_s": {"300 K": [0.041, 0.41, 4.0, 36], "600 K": [0.037, 0.37, 3.6, 33], "900 K": [0.034, 0.32, 3.2, 29]}, "conductivity_over_relaxation_time_by_axis_1e18_per_ohm_m_s": {"a": {"300 K": [0.044, 0.44, 4.5, 43], "600 K": [0.042, 0.42, 4.2, 39], "900 K": [0.04, 0.38, 3.7, 34]}, "b": {"300 K": [0.031, 0.31, 2.8, 19], "600 K": [0.023, 0.23, 2.2, 18], "900 K": [0.02, 0.19, 1.8, 16]}, "c": {"300 K": [0.048, 0.48, 4.8, 45], "600 K": [0.045, 0.45, 4.5, 41], "900 K": [0.042, 0.4, 4.0, 36]}}, "undoped_seebeck_coefficient_microvolt_per_K": {"600 K": -83, "900 K": -36}, "undoped_seebeck_coefficient_with_scattering_by_density_of_states_microvolt_per_K": {"600 K": 599, "900 K": 478}, "undoped_seebeck_coefficient_by_axis_microvolt_per_K": {"a": {"600 K": -89, "900 K": -47}, "b": {"600 K": 168, "900 K": 166}, "c": {"600 K": -265, "900 K": -170}}, "undoped_conductivity_over_relaxation_time_1e18_per_ohm_m_s": {"600 K": 0.0002, "900 K": 0.013}, "undoped_conductivity_over_relaxation_time_by_axis_1e18_per_ohm_m_s": {"a": {"600 K": 0.00023, "900 K": 0.015}, "b": {"600 K": 0.00016, "900 K": 0.0098}, "c": {"600 K": 0.00021, "900 K": 0.013}}, "undoped_carriers_of_each_sign_per_cm3": {"600 K": 2700000000000000.0, "900 K": 1.9e+17}, "fermi_level_above_the_conduction_band_bottom_eV": {"300 K": [-0.09, -0.03, 0.04, 0.17], "600 K": [-0.26, -0.14, -0.02, 0.15], "900 K": [-0.46, -0.29, -0.1, 0.11]}, "conductivity_mass_in_electron_masses": {"300 K": [0.69, 0.69, 0.7, 0.78], "600 K": [0.76, 0.77, 0.78, 0.86], "900 K": [0.88, 0.88, 0.89, 0.98]}, "seebeck_mass_in_electron_masses": {"300 K": [1.8, 1.9, 2.1, 2.7], "600 K": [2.4, 2.4, 2.4, 2.6], "900 K": [2.5, 2.5, 2.5, 2.5]}, "highest_power_factor_over_relaxation_time_1e10_W_per_m_K2_s": {"300 K": 24, "600 K": 59, "900 K": 85}, "doping_at_that_power_factor_per_cm3": {"300 K": 5e+20, "600 K": 8e+20, "900 K": 1e+21}, "seebeck_coefficient_at_that_power_factor_microvolt_per_K": {"300 K": -110, "600 K": -149, "900 K": -172}, "gap_of_these_bands_eV": 1.07}, "structure": {"cell": {"a": 3.179, "b": 12.642, "c": 5.488}, "sites": [["W", "2a", 0, 0, 0], ["Mo", "2b", 0.5, 0, 0.4978], ["S", "4d", 0, 0.1233, 0.3319], ["S", "4e", 0.5, 0.1231, 0.8329]], "relaxed_in": "r²SCAN+rVV10", "starting_structure": "a calculated one from the Open Quantum Materials Database"}, "ground_state": {"method": "r²SCAN+rVV10", "program": "dft", "energy_above_hull_meV_per_atom": 3, "magnetic_order": "none"}, "notes_on_the_results": {"notes": ["The undoped crystal's own electrons and holes change the coefficient by 10 μV/K or more up to 10¹⁸ per cm³ at 900 K, and the second set's often at heavier doping and lower temperature too. Those values hang on the gap, and on giving electrons and holes the same relaxation time. r²SCAN usually makes a gap too narrow. HSE06 gives these bands a gap of 1.49 eV.", "The bands have a gap of 1.07 eV, against a gap of 1.12 eV without spin–orbit coupling.", "Within 0.3 eV of their bottom, the conduction bands have minima at a point near k = (0.35, 0, 0) (2 valleys, with one spin), at a point near k = (0.18, 0, 0.53) (4 valleys, with one spin, 0.01 eV higher), at a point near k = (0.33, 0, 0) (2 valleys, with one spin, 0.05 eV higher), at a point near k = (0.17, 0.01, 0.51) (4 valleys, with one spin, 0.11 eV higher) and further off at other points. Here k is in the reciprocal axes of the conventional cell. Valleys with a barrier of under 15 meV between them count as one. Where the coupling parts the spins, a valley that is named for a point may lie beside it.", "The undoped values hang on the gap, and the coefficient above all on the assumption that electrons and holes have the same relaxation time. At 600 and 900 K the two sets disagree even in its sign, so the bands alone don't settle it. At 600 K they hold only for a perfect crystal, since a real one's defects can outnumber so few carriers. At 600 K the coefficient can be tens of μV/K off, since the sums count no state over 18 kT from the Fermi level. At 300 K the gap is too wide for the sums to give them.", "The highest power factor is sought among the dopings of 10¹⁷ to 10²¹ per cm³ that give the coefficient the carriers' own sign, and leave the Fermi level within 0.5 eV of the gap. At 900 K it is still rising at one of those limits.", "The remaining notes are on the crystal's structure and ground state.", "The crystal's relaxation moved far from the starting structure."], "on_the_method": {"known_error": "In our only tests with gaps over 1 eV in r²SCAN, on three oxides and TiCoSb, whose gaps reach 2.2 eV, it fell short of all 14 measured coefficients, typically by a third."}}, "run_times": {"this_property": ["r²SCAN single point, 2 runs (6 atoms): 4 s (105 k-points) and 7 s (324 k-points) on 4 vCPUs (AMD EPYC).", "r²SCAN single point with band energies, 3 runs (6 atoms, 105 k-points): from 5 s (bands at 39 k-points) to 9 s (bands at 109 k-points) on 4 vCPUs (AMD EPYC), summing to 22 s.", "r²SCAN+SOC single point with band energies, 3 runs (6 atoms, 105 k-points): from 11 s (bands at 70 k-points) to 22 s (bands at 209 k-points) on 16 vCPUs (AMD EPYC), summing to 47 s.", "BoltzTraP2, band interpolation and Boltzmann transport (6 atoms, 12 bands, 385 irreducible k-points): 8 s on 4 vCPUs (AMD EPYC).", "BoltzTraP2, band interpolation and search for valleys (6 atoms, 12 bands, 385 irreducible k-points): 3 s on 4 vCPUs (AMD EPYC).", "Together these used 15 vCPU-minutes."]}}